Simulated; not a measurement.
{"formula": "MoSi2", "space_group": "I4/mmm", "property": "the elastic constants, and the bulk, shear and Young's moduli", "method": {"name": "small strains, starting from the crystal as relaxed in LDA", "program": "our DFT code", "run_in": "LDA", "as_run": ["Our DFT code strained the relaxed crystal, in LDA."], "in_general": "The cell is strained slightly along each independent direction, its atoms are relaxed, and the elastic constants are read from the stresses, in the ground state's own method and magnetic order. The moduli are Hill's means for a dense polycrystal at 0 K. They say how a perfect crystal gives at first, and nothing of when it yields or breaks. Our DFT code, VASP or ABINIT gives the forces and stresses, and our own scripts fit the constants to them. Outside our DFT code they also relax the atoms, and they correct VASP's stress for its cutoff."}, "notes": ["Our DFT code strained the relaxed crystal, in LDA."], "structure": {"cell": {"a": 3.174, "c": 7.777}, "sites": [["Mo", "2a", 0, 0, 0], ["Si", "4e", 0, 0, 0.3353]], "relaxed_in": "LDA", "starting_structure": "a measured one from the Crystallography Open Database"}, "values": {"bulk_modulus_in_GPa": 227, "shear_modulus_in_GPa": 194, "Young's_modulus_in_GPa": 454}, "notes_on_the_results": {"notes": ["Elastic constants in GPa (atoms relaxed under strains of about 2%, x along a and y in the plane of a and b): C₁₁ = 428, C₁₂ = 126, C₁₃ = 100, C₃₃ = 538, C₄₄ = 209, C₆₆ = 205.", "A polycrystal, by Hill's mean: bulk modulus 227 GPa, shear modulus 194 GPa, Young's modulus 454 GPa, Poisson's ratio 0.17."]}, "run_times": {"this_calculation": ["Our DFT code, LDA relaxation in a fixed cell for the elastic constants, 4 runs (3 atoms, 23×23×23 k-mesh, 3 steps): 8 to 27 s each on 16 vCPUs, summing to 64 s."]}}